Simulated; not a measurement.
{"step": "HCl* + O* → OH* + Cl*", "face": "RuAl(110)", "about": "Part of a network of reactions for the thermal atomic layer deposition of RuAl on itself. The slab was cut from the crystal at rev-vdW-DF2's lattice (a = 2.993 Å), and is 6.3 Å thick, with its lowest 50% of atoms held and Al and Ru outermost. In rev-vdW-DF2 its surface energy is 42% above that of the lowest face that was tried, (100), at chemical potentials midway between those of the film's equilibria with its two neighbouring solids. In rev-vdW-DF2's tests of this slab with Cl, CO and an adatom, a finer k-mesh than the energies' moved an energy of adsorption by up to 0.007 eV (0.4%), a wider cell (where the site was the same) by 0.01 eV (0.6%), and more held layers by 0.05 eV (2.7%), where the percentages are of those energies' mean size. The clean slab has no moment in rev-vdW-DF2, but r²SCAN+rVV10 has a magnetic state that is 1 meV an atom lower, which isn't used.", "method": "Plane-wave PAW DFT in our DFT code. rev-vdW-DF2 made the structures and vibrations, from starts that learned potentials proposed, and r²SCAN+rVV10, optB88-vdW and RPBE are single points on those structures. optB88-vdW is close kin to rev-vdW-DF2, so their agreement shows little, and RPBE has no dispersion, so it binds large fragments too weakly. A star marks what is adsorbed. Each fragment is alone in its cell on a clean face, where a film that grows is crowded and rough. Energies are electronic, with no zero-point energy unless they say so. The slab is Al32Ru32, with its lowest 32 atoms held, in a cell of 1.01 nm² by 22.5 Å, with a dipole correction. Its k-mesh is 2×2 shifted for structures and 3×3 for energies, which are extrapolated from a Gaussian smearing of 0.2 eV. Each energy had a search for lower electronic states. rev-vdW-DF2's also tested for a magnet, and the other methods have spin only where it found one. Wavenumbers are with the slab held still, so by the reduced mass the stretch of a bond to one of its atoms is too low, by up to about half where that atom is much the lighter. Reactants and products are each at their lowest found, and apart, from runs that aren't among those timed here. Atoms count as bonded within 1.22 times the sum of their covalent radii plus 0.1 Å, and hollows of different stacking aren't told apart.", "search": "The learned potential PET-MAD began 36 scans and 80 guesses with the bonds half made, and refined the lowest, which it also tried at 24 other places. Another learned potential climbed from 32 copies of the lowest tops. DFT tried 2 of the lowest paths, and a lower one may exist. Moves between sites and conformers are taken to be faster than the step. One calculator jumped between all these structures, which is the likely cause of any warning on its trajectory's energy.", "known_errors": ["Against 15 barriers of small molecules on Ru, Rh, Ir and NiAl, derived from measurements (three are those of functionals that match molecular beams, one of them RPBE), the mean absolute error was 0.41 eV (46% of the mean size) in rev-vdW-DF2, 0.50 (55%) in r²SCAN+rVV10, 0.35 (39%) in optB88-vdW and 0.16 (18%) in RPBE. On average rev-vdW-DF2 put the 7 from the gas 0.56 eV (77%) too low, the 5 splittings on the surface 0.29 eV (31%) too low and the 3 recombinations 0.28 eV (22%) too high. In rev-vdW-DF2, 29 differences between them of over 0.2 eV (0.87 on average) were 58% off, and 86% had the right sign. So rev-vdW-DF2 missed our pass mark (0.2 eV and 25%, with differences under 50% off and 85% right in sign). RPBE met it. Trends between faces are barely tested. No measured case had a halogen, a precursor or a large ligand, or was on Mo or a silicide.", "A random 162 steps were searched again on PET-MAD alone, about three times as hard and from another seed. In rev-vdW-DF2 its top was over 0.1 eV lower (about 14% of a typical barrier) in 24, and that much higher in 11. Only 10 of the lower ones were converged saddles that lead to the products, and those were at most 0.5 eV lower.", "As a test of the program alone, VASP made r²SCAN+rVV10 single points on the same structures for 1099 steps of smaller fragments without spin. Its barriers differed from our DFT code's by a mean 0.004 eV (0.6% of their mean size), and by at most 0.03."], "outcome": "The top is a saddle that was converged on DFT's forces, with a negative curvature along its mode. DFT relaxations from its two sides gave the structures before and after it. Those could stop at 0.05 eV/Å, so either may be a shelf and no true minimum.", "top_above_the_reactants_eV": {"rev-vdW-DF2": -0.03, "r²SCAN+rVV10": -0.06, "optB88-vdW": -0.04, "RPBE": -0.04, "range": "0.03 eV, of values near zero (0.03 eV without RPBE)"}, "reaction_energy_eV": {"rev-vdW-DF2": -1.04, "r²SCAN+rVV10": -1.05, "optB88-vdW": -1.02, "RPBE": -0.94, "range": "0.11 eV, 11% of their mean size (0.03 eV without RPBE)", "signs": "agree"}, "rates": {"about": "By transition-state theory, at kT/h over the highest in free energy of the top and the two sides, with no tunnelling, diffusion or count of equivalent paths. Where two fragments meet, a constant is per site, and is to be multiplied by both coverages. The adsorbate's atoms vibrate harmonically on a rigid slab, with imaginary modes and those under 50 cm⁻¹ raised to that, which understates the entropy of what is loosely bound.", "°C": [200, 300, 400], "forward": {"rev-vdW-DF2_zero_point_change_to_the_top_eV": 0.0, "rev-vdW-DF2_prefactor_over_the_top_at_300_°C_per_s": "2.5e+12", "log10_rate_constant_per_s": {"rev-vdW-DF2": [12.7, 12.7, 12.6], "r²SCAN+rVV10": [13.0, 13.0, 12.9], "optB88-vdW": [12.8, 12.7, 12.7], "RPBE": [12.8, 12.7, 12.7], "range": [0.3, 0.3, 0.3], "range_without_RPBE": [0.3, 0.3, 0.3]}}, "backward": {"rev-vdW-DF2_zero_point_change_to_the_top_eV": -0.08, "rev-vdW-DF2_prefactor_over_the_top_at_300_°C_per_s": "1.0e+13", "log10_rate_constant_per_s": {"rev-vdW-DF2": [3.0, 4.8, 6.0], "r²SCAN+rVV10": [3.2, 5.0, 6.2], "optB88-vdW": [3.3, 5.0, 6.2], "RPBE": [4.2, 5.8, 6.9], "range": [1.2, 1.0, 0.9], "range_without_RPBE": [0.3, 0.2, 0.2]}}}, "in_rev-vdW-DF2": {"apart": {"HCl*": "Cl to 1 Ru", "O*": "O to 1 Al and 2 Ru", "Cl*": "Cl to 1 Al and 2 Ru", "OH*": "O to 2 Al"}, "along_the_path": {"before": {"eV_against_the_top_on_the_structures_mesh": -0.01, "parting_Cl1–H2_Å": 1.3, "forming_H2–O3_Å": 3.68, "bonded": "Cl to 1 Ru; O to 1 Al and 2 Ru"}, "top": {"eV_against_the_top_on_the_structures_mesh": 0.0, "parting_Cl1–H2_Å": 1.3, "forming_H2–O3_Å": 2.92, "bonded": "Cl to 1 Ru; O to 1 Al and 2 Ru"}, "after": {"eV_against_the_top_on_the_structures_mesh": -1.01, "parting_Cl1–H2_Å": 3.75, "forming_H2–O3_Å": 0.97, "bonded": "Cl to 1 Al and 2 Ru; O to 1 Al and 2 Ru"}}, "at_the_top": {"bonds_to_the_slab_Å": {"Cl1–Ru(s)": [2.57], "O3–Al(s)": [1.8], "O3–Ru(s)": [2.04, 2.05]}, "own_bonds_Å": {"Cl1–H2": 1.3}, "bader_charge_e": -1.17, "bader_charges_e": {"Cl1": -0.26, "H2": 0.29, "O3": -1.2}, "work_function_eV": {"clean": 4.91, "with_it": 4.57}, "d_band_centre_of_the_bonded_atoms_when_clean_eV": -0.83, "largest_move_of_a_slab_atom_Å": 0.23, "wavenumbers_cm-1": "72i 58 75 136 355 403 464 495 2701", "structure_Å": "Cl1 0.00 0.00 2.62; H2 -0.16 1.27 2.89; O3 -1.59 3.06 1.08; Ru(s) 0.31 -0.13 0.08; Al(s) -0.42 2.26 -0.04; Ru(s) -1.52 4.82 0.03; Ru(s) -3.20 2.41 0.02"}}, "notes": ["In r²SCAN+rVV10, optB88-vdW, RPBE the top lies below the reactants or the products, so the barrier is only the rise to the higher of those."], "run_times": ["a search for a fragment's poses with the learned potential PET-MAD (66 atoms): 145 s on 16 vCPUs (AMD EPYC).", "a search for a step's saddles with the learned potential PET-MAD (67 atoms): 1,382 s on 16 vCPUs (Intel Xeon).", "rev-vdW-DF2 search for a saddle and its ends in our DFT code, with the learned potential PET-MAD choosing the steps, 2 runs (67 atoms): 93 to 989 s each on 16 vCPUs (AMD EPYC).", "rev-vdW-DF2 relaxation of a slab in our DFT code (64 atoms): 22 s on 16 vCPUs (AMD EPYC).", "rev-vdW-DF2 single point on a slab in our DFT code, with a search for lower electronic states, 3 runs (64 to 67 atoms): 40 to 566 s each on 16 vCPUs (Intel Xeon).", "r²SCAN+rVV10 single point on a slab in our DFT code, with a search for lower electronic states, 2 runs (64 to 67 atoms): 60 to 138 s each on 16 vCPUs (AMD EPYC).", "optB88-vdW single point on a slab in our DFT code, with a search for lower electronic states, 2 runs (64 to 67 atoms): 36 to 61 s each on 16 vCPUs (Intel Xeon).", "RPBE single point on a slab in our DFT code, with a search for lower electronic states, 2 runs (64 to 67 atoms): 22 to 37 s each on 16 vCPUs (AMD EPYC, Intel Xeon).", "searches for saddles and their ends with a learned potential, and not DFT (67 atoms): 20 s on one shared H100.", "rev-vdW-DF2 force constants of an adsorbate by finite differences in our DFT code (67 atoms): 204 s on 16 vCPUs (AMD EPYC)."]}